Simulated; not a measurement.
{"title": "The binding of Mo–O pairs in Ru", "host": {"structure": "hexagonal close-packed", "space_group": "P6_3/mmc (194)", "sites_in_the_supercell": 96, "its_shortest_side_Å": 10.8}, "method": "Plane-wave PAW DFT in VASP 6.6.1, at 0 K and with no zero-point energy, in one periodic supercell of the ideal crystal. The learned potential PET-MAD proposed starts, and r²SCAN relaxed them. PBEsol and RPBE are single points on those structures, scaled to each one's own volume, and might themselves prefer others. All three share r²SCAN's corrections for a denser k-mesh and for elastic images. Relaxations were at a fixed lattice, at 420 eV on a 3×3×2 shifted mesh. The pairs' began shaken, and any symmetry that they nearly ended with was then made exact. The guests' values are from final single points at 500 eV, on a 4×4×4 shifted mesh, with Gaussian smearing of 0.2 eV extrapolated to none. The denser mesh is 6×6×6 shifted, with r²SCAN's density held, so VASP warns of its stress and forces, which aren't used. The ratios of the host's axes are r²SCAN's in our DFT code, another code. The potential relaxed 42 placings of the pair, and r²SCAN 5 of those: the nearest few, and the potential's lowest. So a lower form, or a bound one further apart, can have been missed. Of the forms that the potential's lowest led to, 1 lay over 0.12 eV above r²SCAN's lowest at the relaxations' settings, and went no further. Sites are compared without the correction for images, with a replaced atom going to the bulk. Alone, Mo was first relaxed without spin, and then given a starting moment in the final point. No lone moment over 0.15 μB lasted, and the pairs ran without spin. A run with spin began with a few cycles of PBEsol+U, which aren't meant to converge, so that its moments started full. No value has a U.", "definitions": "A binding energy is the total energy of the two lone guests' cells, less that of the pair's cell and the perfect one, so it's positive where they attract. It's corrected for each cell's elastic energy with its periodic images, by point dipoles in an anisotropic continuum, from r²SCAN's stresses and stiffness in all three methods. Each guest is on the site that r²SCAN found lowest for it alone, of those listed as tried, and may shift in a pair. Only the lowest place of each sort is given, and another, such as a second kind of void, can lie within 0.03 eV. The host lacks only the atoms that the guests replace. No further vacancy, antisite or third guest takes part, and nothing precipitates, though any of those may lie far lower. Spins are collinear, with no spin–orbit coupling. A relaxation volume is that by which the free crystal would swell, and a moment is that in the atom's own sphere. A guest's neighbours are the host's atoms up to 0.35 Å beyond its nearest. A lone guest's offset of under 0.1 Å from its site may only be left from a shaken start.", "lab_check": "Pairs of a substitutional and an interstitial guest missed our mark against measurements. For O with Ti, V and Ta in Nb, r²SCAN binds too weakly by 0.19, 0.14 and 0.24 eV (27, 25 and 80%), so its mean error is 37% of their mean binding, where the mark was 30%. The signs and the order are right. Those measurements (Lauf and Altstetter, Acta Metall. 27, 1979) rest on a model of trapping in alloys of a few per cent. No other host, and no interstitial but O, was checked.", "known_errors": "The cell's size is probably the largest error. Going from 108 to 256 atoms moved r²SCAN's binding energy of the closest pair by 0.004 eV (2%) for Al–Al in Cu and 0.005 (10%) for Cu–Cu in Al, but by 0.08 (48%) for Ti–O in Al, whose greatest fell by 0.06 (60%). So one of under about 0.1 eV may be the cell's, even where the methods agree. Relaxing at the coarser settings can leave 0.02 eV, which is 20% of a weak binding of 0.1 eV. In five cases, denser meshes moved r²SCAN's by up to 0.024 eV (at most 14% of a case's largest), and the other two methods', with the shared correction, by up to 0.04 (at most 42%). In two, a higher cutoff with harder datasets moved them by up to 0.008 eV (5%). Those tests moved a lone guest's relaxation volume by up to 1.3 Å³ (20%). A harder search with the same potential, from another seed, found no lower pair in 6 of 6 cases. All these tests were in Al or Cu, but for one of the self-consistent mesh in Mo. Halving the smearing moves a binding energy by 0.005 eV on average (5% of a weak one), and by up to 0.025. No second code has repeated these values.", "host's_volume_per_atom_Å³": {"r²SCAN": 13.56, "PBEsol": 13.33, "RPBE": 13.97}, "lone_guests_in_r²SCAN": {"Mo": {"site": "in place of Ru", "neighbours_Å": "6 Ru at 2.65, 6 Ru at 2.72", "off_its_site_Å": 0.0, "Bader_charge": 0.83, "moment_μB": 0.0, "relaxation_volume_Å³": 2.0, "principal_elastic_dipoles_eV": [3.9, 3.9, 4.8]}, "O": {"site": "between the sites", "other_sites_tried_eV_above_it": {"off-centre in a vacancy of Ru": 0.26}, "neighbours_Å": "1 Ru at 1.88, 3 Ru at 1.91", "Bader_charge": -0.96, "relaxation_volume_Å³": 11.0, "principal_elastic_dipoles_eV": [19.2, 19.2, 32.4]}}, "pairs": [{"distance_Å": 1.89, "binding_energy_eV": {"r²SCAN": 0.344, "PBEsol": 0.318, "RPBE": 0.324}, "of_which_the_corrections_eV": {"for_images": 0.018, "to_the_densest_mesh": -0.017}, "r²SCAN": {"shared_neighbours": 0, "change_in_relaxation_volume_Å³": 0.0, "host's_largest_move_Å": 0.23, "Mo": {"neighbours_Å": "3 Ru at 2.45, 6 Ru at 2.76", "off_its_site_Å": 0.38, "Bader_charge": 1.05}, "O": {"neighbours_Å": "3 Ru at 1.91", "Bader_charge": -1.02}}}, {"distance_Å": 1.92, "binding_energy_eV": {"r²SCAN": 0.496, "PBEsol": 0.483, "RPBE": 0.467}, "of_which_the_corrections_eV": {"for_images": 0.016, "to_the_densest_mesh": -0.016}, "r²SCAN": {"shared_neighbours": 0, "change_in_relaxation_volume_Å³": -0.2, "host's_largest_move_Å": 0.38, "Mo": {"neighbours_Å": "2 Ru at 2.53, 2 Ru at 2.58, 1 Ru at 2.69, 2 Ru at 2.74, 2 Ru at 2.75", "off_its_site_Å": 0.23, "Bader_charge": 1.03}, "O": {"neighbours_Å": "1 Ru at 1.87, 2 Ru at 1.91", "Bader_charge": -1.02}}}, {"distance_Å": 2.78, "binding_energy_eV": {"r²SCAN": -0.005, "PBEsol": 0.016, "RPBE": -0.003}, "of_which_the_corrections_eV": {"for_images": 0.022, "to_the_densest_mesh": -0.013}, "r²SCAN": {"shared_neighbours": 3, "change_in_relaxation_volume_Å³": -0.2, "host's_largest_move_Å": 0.36, "Mo": {"neighbours_Å": "3 Ru at 2.63, 3 Ru at 2.70, 6 Ru at 2.75", "off_its_site_Å": 0.03, "Bader_charge": 0.82}, "O": {"neighbours_Å": "1 Ru at 1.88, 3 Ru at 1.91", "Bader_charge": -0.97}}}, {"distance_Å": 3.12, "binding_energy_eV": {"r²SCAN": -0.04, "PBEsol": -0.023, "RPBE": -0.035}, "of_which_the_corrections_eV": {"for_images": 0.017, "to_the_densest_mesh": -0.015}, "r²SCAN": {"shared_neighbours": 2, "change_in_relaxation_volume_Å³": -0.1, "host's_largest_move_Å": 0.38, "Mo": {"neighbours_Å": "1 Ru at 2.62, 1 Ru at 2.65, 1 Ru at 2.67, 1 Ru at 2.68, 1 Ru at 2.69, 1 Ru at 2.70, 3 Ru at 2.71, 2 Ru at 2.74, 1 Ru at 2.76", "off_its_site_Å": 0.03, "Bader_charge": 0.8}, "O": {"neighbours_Å": "1 Ru at 1.88, 3 Ru at 1.91", "Bader_charge": -0.96}}}], "greatest_binding_energy_of_these_eV": {"r²SCAN": 0.496, "PBEsol": 0.483, "RPBE": 0.467}, "the_methods'_agreement": {"r²SCAN's_lowest_form_within_0.15_Å_of_the_closest": "attracts in r²SCAN, PBEsol and RPBE", "each_method's_lowest_form": "attracts in r²SCAN, PBEsol and RPBE", "methods_that_prefer_another_form_than_r²SCAN's_by_over_0.02_eV": "none"}, "pairing_constant": {"about": "The number of pairs over the product of the lone guests' numbers, all three counted per host atom, in a dilute solution at equilibrium. It's summed over the listed forms that bind, each by its number of orientations, and has no vibrational or magnetic entropy, so it's good only to an order of magnitude at best. It's less sure where a lone guest rattles on its site, as F does in Cu, whose 24 orientations could as well count as one. The guests may not move fast enough to reach it.", "log10_at_100_°C": {"r²SCAN": 7.2, "PBEsol": 7.0, "RPBE": 6.8}, "log10_at_400_°C": {"r²SCAN": 4.2, "PBEsol": 4.1, "RPBE": 4.0}}, "atoms_near_r²SCAN's_lowest_pair_Å": "Mo 0.00 0.00 0.00; O 1.51 -0.87 -0.79; Ru 1.50 -0.87 -2.66; Ru 1.51 -2.62 -0.02; Ru 3.02 0.01 -0.02; Ru 0.15 1.51 2.02; Ru -1.23 -0.89 2.02; Ru -1.21 2.27 -0.15; Ru -2.57 -0.09 -0.15; Ru 1.52 -0.88 2.03; Ru 1.52 2.28 -0.14; Ru -1.21 -2.46 -0.14; Ru 0.14 1.49 -2.31; Ru -1.22 -0.87 -2.31; Ru 2.86 -3.22 -2.30; Ru 4.22 -0.86 -2.30; Ru 2.87 1.48 -2.30; Ru 0.15 -3.22 -2.30; Ru 4.21 -2.43 -0.14", "run_times": ["a reference's energy against its size, by r²SCAN in VASP (2 atoms): 155 s on 32 vCPUs (AMD EPYC).", "a reference's energy against its size, by PBEsol in VASP (2 atoms): 89 s on 32 vCPUs (AMD EPYC).", "a reference's energy against its size, by RPBE in VASP (2 atoms): 108 s on 32 vCPUs (AMD EPYC).", "a relaxation by r²SCAN at the quick settings, in VASP, 12 runs (96 to 97 atoms): 1,445 to 8,890 s each on 32 vCPUs (AMD EPYC, Intel Xeon).", "the strained host, for its stiffness, by r²SCAN in VASP, 6 runs (2 atoms): 556 to 1,048 s each on 32 vCPUs (AMD EPYC).", "tests of the perfect cell for a distortion and a moment, by r²SCAN in VASP (96 atoms): 9,716 s on 32 vCPUs (AMD EPYC).", "a single point by r²SCAN at the final settings, and on a denser mesh with its density held, in VASP, 8 runs (96 to 97 atoms): 3,997 to 17,011 s each on 32 vCPUs (AMD EPYC, Intel Xeon).", "a search with the learned potential PET-MAD, 6 runs: 31 to 90 s each on 8 vCPUs (AMD EPYC, Intel Xeon).", "a single point by PBEsol at the final settings, in VASP, 7 runs (96 to 97 atoms): 826 to 3,700 s each on 32 vCPUs (AMD EPYC, Intel Xeon).", "a single point by RPBE at the final settings, in VASP, 7 runs (96 to 97 atoms): 623 to 6,313 s each on 32 vCPUs (AMD EPYC, Intel Xeon)."]}